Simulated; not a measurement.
{"formula": "Cs2KCa2Br7", "space_group": "I4/mmm", "property": "refractive index and optical absorption", "method": {"name": "r²SCAN+rVV10 by independent particles, moved to HSE06's gap, without excitons, local fields, phonons or spin–orbit coupling", "program": "dft", "known_error": "In our tests on 54 crystals with direct gaps over 1.2 eV, it missed the refractive index measured below the gap by 3% on average, while Abbe numbers were about a quarter too high, and absorption near the edge was often only half the measured."}, "notes": ["The onsets rest on HSE06's gap, which is too narrow in such halides, and leave out excitons, which lower a real edge and so take back part of that error. In our tests on five, that gap lay from 1.5 eV under the measured edge of absorption to 0.3 above it.", "The remaining notes are on the crystal's structure and ground state.", "The gap of a halide in r²SCAN+rVV10 is typically 25 to 35% too narrow, by our tests."], "caution": "Some of these results are doubtful; see the notes after them.", "structure": {"cell": {"a": 5.615, "c": 28.879}, "sites": [["Cs", "4e", 0, 0, 0.1805], ["K", "2a", 0, 0, 0], ["Ca", "4e", 0, 0, 0.4016], ["Br", "2b", 0, 0, 0.5], ["Br", "4e", 0, 0, 0.3035], ["Br", "8g", 0, 0.5, 0.0924]], "relaxed_in": "r²SCAN+rVV10", "starting_structure": "a calculated one from the Alexandria database"}, "values": {"refractive_index_at_long_wavelengths": 1.69, "electronic_permittivity": 2.86, "refractive_index_at_589_nm": 1.72, "birefringence_at_long_wavelengths": 0.006, "birefringence_at_589_nm": 0.006, "abbe_number": 35, "onset_of_direct_absorption_at_1_per_μm_eV": 5.67, "onset_above_band_gap_eV": 0.26, "onset_of_direct_absorption_at_10_per_μm_eV": 6.36, "direct_absorption_at_589_nm_per_μm": 0, "efficiency_of_an_ideal_solar_cell_0.5_μm_thick_by_direct_absorption_percent": 0.0}, "ground_state": {"method": "r²SCAN+rVV10", "program": "dft", "energy_above_hull_meV_per_atom": 43, "magnetic_order": "none"}, "notes_on_the_results": {"notes": ["Every transition is moved up by 0.58 eV, which makes the least direct gap 5.65 eV, as in HSE06. The band gap in HSE06 is 5.40 eV, and without phonons nothing is absorbed between the two.", "The transition across r²SCAN+rVV10's least direct gap, at Γ, is allowed: its Kane energy 2|p|²/m is 6.37 eV, as a mean over polarisations (6.2 across c and 6.6 along c). That is summed over the 3 transitions within about 0.03 eV of the lowest.", "The polarisations' onsets lie close together: their spread, from where one reaches 1 per μm to where all do, is 0.01 eV.", "Up to 13 eV, the mean ε₂, smoothed by 0.1 eV, has peaks of 3.8 at 7.0 eV, 3.8 at 8.2 eV and 3.8 at 9.4 eV.", "Spin–orbit coupling, which is left out, narrows the band gap by 0.08 eV, and may move the onsets by as much."]}, "run_times": {"this_property": ["HSE06 single point with band energies (12 atoms, 25 k-points, bands at 5 k-points): 25 s on 16 vCPUs (Intel Xeon).", "r²SCAN+rVV10 single point with independent-particle optics (12 atoms, 49 k-points, 135 bands, k·p interpolation between the k-points): 93 s on 4 vCPUs (Intel Xeon).", "r²SCAN+rVV10 single point with independent-particle optics (12 atoms, 49 k-points, 1 k-point for the optics, 51 empty bands): 65 s on 4 vCPUs (Intel Xeon).", "Together these used 17 vCPU-minutes."]}}